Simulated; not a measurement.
{"formula": "Rb3LaSc2Se6", "space_group": "C2/m", "property": "Bader charges", "method": {"name": "r²SCAN+rVV10, with Bader's analysis of the density", "program": "our DFT code", "known_error": "In our tests on over 100 crystals, our DFT code's and VASP's mean charges of an element differed by 0.01 e in the median, and by about 0.3 e at most, in perchlorates, where our DFT code's match a calculation with all the electrons."}, "notes": ["A Bader charge is not an oxidation state: in a salt it's usually smaller, and in an alloy it also counts how the atoms share the space.", "Our own script averages the atoms' charges, and gives any maximum of the density on a bond between two like atoms of a non-metal or metalloid to those atoms.", "The remaining notes are on the crystal's structure and ground state.", "The gap in r²SCAN+rVV10 is typically 20 to 30% too narrow, by our tests."], "values": {"mean_charges_e": {"Rb": 0.78, "La": 1.84, "Sc": 1.83, "Se": -1.31}, "mean_basin_volumes_Å3": {"Rb": 28.0, "La": 21.8, "Sc": 11.2, "Se": 37.3}}, "structure": {"cell": {"a": 7.185, "b": 12.447, "c": 8.229, "beta": 107.01}, "sites": [["Rb", "2a", 0, 0, 0], ["Rb", "4g", 0, 0.3392, 0], ["La", "2d", 0, 0.5, 0.5], ["Sc", "4h", 0, 0.1672, 0.5], ["Se", "4i", 0.2066, 0, 0.6912], ["Se", "8j", 0.2434, 0.3213, 0.6935]], "relaxed_in": "r²SCAN+rVV10", "starting_structure": "a calculated one from the Alexandria database"}, "ground_state": {"method": "r²SCAN+rVV10", "program": "our DFT code", "energy_above_hull_meV_per_atom": 23, "magnetic_order": "none"}, "run_times": {"this_property": ["Our DFT code, r²SCAN+rVV10 single point with Bader charges (12 atoms, 108 k-points): 27 s on 16 vCPUs (Intel Xeon)."]}}